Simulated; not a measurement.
{"material": "amorphous Nb₂Si₂O₉ on GaN", "family": "amorphous insulators on GaN and silicon carbide", "design": {"channel": "GaN", "host": "Nb", "guest": "Si", "share": 0.5, "nitrogen": 0}, "what": "one periodic stack of amorphous Nb₂Si₂O₉ and GaN(0001), with two interfaces", "formula": "Ga120Nb18H18N120O90Si18", "method": "Quenched from the melt with the learned potential PET-MAD, and partly relaxed in r²SCAN with the channel's inner planes held. The barriers use this stack's line-up, HSE06 edges for the channel, and dielectric-dependent PBE0 edges for the vibrating glass. The channel is two mirrored halves, whose backs are capped with hydrogen and face each other across a gap.", "check_against_measurements": {"summary": "Barriers for holes were compared with 18 photoemission values from three groups, mostly of simple oxides on GaN. A change of insulator within one group's values was 0.63 eV off, against 1.03 eV for predicting no change, but among the metal oxides alone it was hardly better than predicting no change. Barriers for electrons failed the same check (1.6 eV off, no better than no change), and oxynitrides, the interface's own dipole and the other properties are unchecked.", "properties": {"barrier for holes": {"bar": "missed, with an error in a change of 0.63 eV, where 0.5 was allowed and predicting no change gives 1.03", "least_change_taken_as_resolved": "0.65 eV"}}, "failed": {"barrier for electrons": "an error in a change of 1.63 eV, against a bar of 0.50 and 1.60 for predicting no change"}}, "known_limit": "Against 12 measured cases on GaN and SiC, ten of this method's conduction edges were within about 0.8 eV, as often high as low. MgO's was about 3 eV too low, and that of an oxide of Al and Ti 1.5 eV too high. So a change in the barrier for electrons between insulators was no better than predicting none.", "caveats": ["By our own rule, a cell is partly crystallised if its cations' strongest Bragg peak is over half a perfect crystal's. Glassy ones have 0.15 to 0.4 of it, and some lie between.", "The hybrid's gaps of these glasses can miss those of real films by about 2 eV either way. Silica's is 9.9 eV against a measured 8.9 (Afanas'ev and Stesmans, 2000), and MgO's barriers on GaN are 2.3 eV for holes and 0.1 for electrons, against a measured 1.2 and 2.8 (Supardan and colleagues, 2019)."], "against_photoemission": "This very pair wasn't compared. In the check's SiO₂ on GaN, the barrier for holes is within 0.1 eV of the median of 2 series of measurements (whose values span 1.2 eV). This design may miss by another amount.", "quench_ps": 13.8, "partly_crystallised": false, "strongest_bragg_peak_of_the_cations": 0.235, "barriers_ev": {"electrons": 1.631, "holes": 1.906}, "r2scan_gap_at_one_k_point_ev": 1.578, "largest_force_left_ev_angstrom": 0.245, "structure_from_learned_potential": {"lattice_angstrom": [[9.567, 5.524, 0.0], [-9.567, 5.524, 0.0], [0.0, 0.0, 48.989]], "sites_fractional": [["Ga", 0.9979, 0.5, 0.5719], ["Ga", 0.1606, 0.8317, 0.5711], ["Ga", 0.9991, 0.9999, 0.5722], ["Ga", 0.161, 0.3309, 0.5745], ["Ga", 0.3236, 0.6621, 0.5706], ["Ga", 0.3291, 0.1663, 0.5728], ["Ga", 0.4913, 0.4948, 0.5713], ["Ga", 0.6617, 0.8302, 0.5661], ["Ga", 0.4938, 0.0003, 0.5724], ["Ga", 0.6596, 0.3318, 0.5734], ["Ga", 0.8248, 0.6689, 0.5752], ["Ga", 0.832, 0.1684, 0.5732], ["N", 0.1594, 0.6649, 0.5578], ["N", 0.3288, 0.0013, 0.559], ["N", 0.1636, 0.1678, 0.5594], ["N", 0.3255, 0.4959, 0.5596], ["N", 0.4954, 0.8322, 0.5592], ["N", 0.495, 0.3306, 0.5587], ["N", 0.6584, 0.662, 0.5588], ["N", 0.8298, 0.9987, 0.5602], ["N", 0.6637, 0.1659, 0.5606], ["N", 0.828, 0.502, 0.5617], ["N", 0.9912, 0.8302, 0.5599], ["N", 0.998, 0.3326, 0.5591], ["Ga", 0.1651, 0.6662, 0.5189], ["Ga", 0.3326, 0.0008, 0.5196], ["Ga", 0.1673, 0.1679, 0.5199], ["Ga", 0.3316, 0.4985, 0.5197], ["Ga", 0.4981, 0.8334, 0.5188], ["Ga", 0.4992, 0.3322, 0.5195], ["Ga", 0.6661, 0.6644, 0.5189], ["Ga", 0.8348, 0.0018, 0.5193], ["Ga", 0.6666, 0.167, 0.5202], ["Ga", 0.8326, 0.5005, 0.5207], ["Ga", 0.9986, 0.8325, 0.52], ["Ga", 0.0009, 0.3337, 0.5198], ["N", 0.0, 0.5, 0.5066], ["N", 0.1667, 0.8333, 0.5066], ["N", 0.0, 0.0, 0.5066], ["N", 0.1667, 0.3333, 0.5066], ["N", 0.3333, 0.6667, 0.5066], ["N", 0.3333, 0.1667, 0.5066], ["N", 0.5, 0.5, 0.5066], ["N", 0.6667, 0.8333, 0.5066], ["N", 0.5, 0.0, 0.5066], ["N", 0.6667, 0.3333, 0.5066], ["N", 0.8333, 0.6667, 0.5066], ["N", 0.8333, 0.1667, 0.5066], ["Ga", 0.0, 0.5, 0.4667], ["Ga", 0.1667, 0.8333, 0.4667], ["Ga", 0.0, 0.0, 0.4667], ["Ga", 0.1667, 0.3333, 0.4667], ["Ga", 0.3333, 0.6667, 0.4667], ["Ga", 0.3333, 0.1667, 0.4667], ["Ga", 0.5, 0.5, 0.4667], ["Ga", 0.6667, 0.8333, 0.4667], ["Ga", 0.5, 0.0, 0.4667], ["Ga", 0.6667, 0.3333, 0.4667], ["Ga", 0.8333, 0.6667, 0.4667], ["Ga", 0.8333, 0.1667, 0.4667], ["N", 0.1667, 0.6667, 0.4536], ["N", 0.3333, 1.0, 0.4536], ["N", 0.1667, 0.1667, 0.4536], ["N", 0.3333, 0.5, 0.4536], ["N", 0.5, 0.8333, 0.4536], ["N", 0.5, 0.3333, 0.4536], ["N", 0.6667, 0.6667, 0.4536], ["N", 0.8333, 1.0, 0.4536], ["N", 0.6667, 0.1667, 0.4536], ["N", 0.8333, 0.5, 0.4536], ["N", 0.0, 0.8333, 0.4536], ["N", 1.0, 0.3333, 0.4536], ["Ga", 0.1667, 0.6667, 0.4137], ["Ga", 0.3333, 1.0, 0.4137], ["Ga", 0.1667, 0.1667, 0.4137], ["Ga", 0.3333, 0.5, 0.4137], ["Ga", 0.5, 0.8333, 0.4137], ["Ga", 0.5, 0.3333, 0.4137], ["Ga", 0.6667, 0.6667, 0.4137], ["Ga", 0.8333, 1.0, 0.4137], ["Ga", 0.6667, 0.1667, 0.4137], ["Ga", 0.8333, 0.5, 0.4137], ["Ga", 0.0, 0.8333, 0.4137], ["Ga", 1.0, 0.3333, 0.4137], ["N", 0.0, 0.5, 0.4006], ["N", 0.1667, 0.8333, 0.4006], ["N", 0.0, 0.0, 0.4006], ["N", 0.1667, 0.3333, 0.4006], ["N", 0.3333, 0.6667, 0.4006], ["N", 0.3333, 0.1667, 0.4006], ["N", 0.5, 0.5, 0.4006], ["N", 0.6667, 0.8333, 0.4006], ["N", 0.5, 0.0, 0.4006], ["N", 0.6667, 0.3333, 0.4006], ["N", 0.8333, 0.6667, 0.4006], ["N", 0.8333, 0.1667, 0.4006], ["Ga", 0.0, 0.5, 0.3607], ["Ga", 0.1667, 0.8333, 0.3607], ["Ga", 0.0, 0.0, 0.3607], ["Ga", 0.1667, 0.3333, 0.3607], ["Ga", 0.3333, 0.6667, 0.3607], ["Ga", 0.3333, 0.1667, 0.3607], ["Ga", 0.5, 0.5, 0.3607], ["Ga", 0.6667, 0.8333, 0.3607], ["Ga", 0.5, 0.0, 0.3607], ["Ga", 0.6667, 0.3333, 0.3607], ["Ga", 0.8333, 0.6667, 0.3607], ["Ga", 0.8333, 0.1667, 0.3607], ["N", 0.1667, 0.6667, 0.3476], ["N", 0.3333, 1.0, 0.3476], ["N", 0.1667, 0.1667, 0.3476], ["N", 0.3333, 0.5, 0.3476], ["N", 0.5, 0.8333, 0.3476], ["N", 0.5, 0.3333, 0.3476], ["N", 0.6667, 0.6667, 0.3476], ["N", 0.8333, 1.0, 0.3476], ["N", 0.6667, 0.1667, 0.3476], ["N", 0.8333, 0.5, 0.3476], ["N", 0.0, 0.8333, 0.3476], ["N", 1.0, 0.3333, 0.3476], ["H", 0.3333, 1.0, 0.3268], ["H", 0.1667, 0.1667, 0.3268], ["H", 0.3333, 0.5, 0.3268], ["H", 0.5, 0.8333, 0.3268], ["H", 0.6667, 0.6667, 0.3268], ["H", 0.6667, 0.1667, 0.3268], ["H", 0.8333, 0.5, 0.3268], ["H", 0.0, 0.8333, 0.3268], ["H", 1.0, 0.3333, 0.3268], ["Ga", 0.0035, 0.5018, 0.0065], ["Ga", 0.17, 0.8299, 0.0017], ["Ga", 0.0028, 0.9997, 0.0009], ["Ga", 0.1748, 0.3394, 0.0004], ["Ga", 0.3404, 0.6679, 0.0005], ["Ga", 0.3305, 0.1704, 0.9968], ["Ga", 0.5105, 0.5017, 0.9979], ["Ga", 0.6659, 0.8343, 0.9987], ["Ga", 0.5028, 1.0, 1.0], ["Ga", 0.6693, 0.3299, 0.9999], ["Ga", 0.8381, 0.6721, 0.9992], ["Ga", 0.8386, 0.1634, 0.9981], ["N", 0.1719, 0.6643, 0.0147], ["N", 0.3345, 0.0042, 0.0115], ["N", 0.1664, 0.1682, 0.0132], ["N", 0.3456, 0.5037, 0.0132], ["N", 0.5032, 0.8357, 0.0147], ["N", 0.5021, 0.3306, 0.0119], ["N", 0.6722, 0.6701, 0.0123], ["N", 0.8349, 0.997, 0.0128], ["N", 0.6737, 0.1671, 0.0123], ["N", 0.8353, 0.5027, 0.0127], ["N", 0.0026, 0.8323, 0.0141], ["N", 0.003, 0.334, 0.0128], ["Ga", 0.1691, 0.6677, 0.0542], ["Ga", 0.3343, 0.002, 0.0521], ["Ga", 0.1671, 0.1665, 0.0527], ["Ga", 0.336, 0.5012, 0.0527], ["Ga", 0.501, 0.8338, 0.0532], ["Ga", 0.4993, 0.3328, 0.0521], ["Ga", 0.6668, 0.6675, 0.0522], ["Ga", 0.8328, 0.9988, 0.0525], ["Ga", 0.6678, 0.1662, 0.0524], ["Ga", 0.832, 0.5007, 0.0534], ["Ga", 0.9996, 0.8329, 0.0533], ["Ga", 0.0001, 0.3313, 0.0533], ["N", 0.0, 0.5, 0.0661], ["N", 0.1667, 0.8333, 0.0661], ["N", 0.0, 0.0, 0.0661], ["N", 0.1667, 0.3333, 0.0661], ["N", 0.3333, 0.6667, 0.0661], ["N", 0.3333, 0.1667, 0.0661], ["N", 0.5, 0.5, 0.0661], ["N", 0.6667, 0.8333, 0.0661], ["N", 0.5, 0.0, 0.0661], ["N", 0.6667, 0.3333, 0.0661], ["N", 0.8333, 0.6667, 0.0661], ["N", 0.8333, 0.1667, 0.0661], ["Ga", 0.0, 0.5, 0.106], ["Ga", 0.1667, 0.8333, 0.106], ["Ga", 0.0, 0.0, 0.106], ["Ga", 0.1667, 0.3333, 0.106], ["Ga", 0.3333, 0.6667, 0.106], ["Ga", 0.3333, 0.1667, 0.106], ["Ga", 0.5, 0.5, 0.106], ["Ga", 0.6667, 0.8333, 0.106], ["Ga", 0.5, 0.0, 0.106], ["Ga", 0.6667, 0.3333, 0.106], ["Ga", 0.8333, 0.6667, 0.106], ["Ga", 0.8333, 0.1667, 0.106], ["N", 0.1667, 0.6667, 0.1191], ["N", 0.3333, 1.0, 0.1191], ["N", 0.1667, 0.1667, 0.1191], ["N", 0.3333, 0.5, 0.1191], ["N", 0.5, 0.8333, 0.1191], ["N", 0.5, 0.3333, 0.1191], ["N", 0.6667, 0.6667, 0.1191], ["N", 0.8333, 1.0, 0.1191], ["N", 0.6667, 0.1667, 0.1191], ["N", 0.8333, 0.5, 0.1191], ["N", 0.0, 0.8333, 0.1191], ["N", 1.0, 0.3333, 0.1191], ["Ga", 0.1667, 0.6667, 0.159], ["Ga", 0.3333, 1.0, 0.159], ["Ga", 0.1667, 0.1667, 0.159], ["Ga", 0.3333, 0.5, 0.159], ["Ga", 0.5, 0.8333, 0.159], ["Ga", 0.5, 0.3333, 0.159], ["Ga", 0.6667, 0.6667, 0.159], ["Ga", 0.8333, 1.0, 0.159], ["Ga", 0.6667, 0.1667, 0.159], ["Ga", 0.8333, 0.5, 0.159], ["Ga", 0.0, 0.8333, 0.159], ["Ga", 1.0, 0.3333, 0.159], ["N", 0.0, 0.5, 0.1721], ["N", 0.1667, 0.8333, 0.1721], ["N", 0.0, 0.0, 0.1721], ["N", 0.1667, 0.3333, 0.1721], ["N", 0.3333, 0.6667, 0.1721], ["N", 0.3333, 0.1667, 0.1721], ["N", 0.5, 0.5, 0.1721], ["N", 0.6667, 0.8333, 0.1721], ["N", 0.5, 0.0, 0.1721], ["N", 0.6667, 0.3333, 0.1721], ["N", 0.8333, 0.6667, 0.1721], ["N", 0.8333, 0.1667, 0.1721], ["Ga", 0.0, 0.5, 0.2121], ["Ga", 0.1667, 0.8333, 0.2121], ["Ga", 0.0, 0.0, 0.2121], ["Ga", 0.1667, 0.3333, 0.2121], ["Ga", 0.3333, 0.6667, 0.2121], ["Ga", 0.3333, 0.1667, 0.2121], ["Ga", 0.5, 0.5, 0.2121], ["Ga", 0.6667, 0.8333, 0.2121], ["Ga", 0.5, 0.0, 0.2121], ["Ga", 0.6667, 0.3333, 0.2121], ["Ga", 0.8333, 0.6667, 0.2121], ["Ga", 0.8333, 0.1667, 0.2121], ["N", 0.1667, 0.6667, 0.2251], ["N", 0.3333, 1.0, 0.2251], ["N", 0.1667, 0.1667, 0.2251], ["N", 0.3333, 0.5, 0.2251], ["N", 0.5, 0.8333, 0.2251], ["N", 0.5, 0.3333, 0.2251], ["N", 0.6667, 0.6667, 0.2251], ["N", 0.8333, 1.0, 0.2251], ["N", 0.6667, 0.1667, 0.2251], ["N", 0.8333, 0.5, 0.2251], ["N", 0.0, 0.8333, 0.2251], ["N", 1.0, 0.3333, 0.2251], ["H", 0.3333, 1.0, 0.2459], ["H", 0.1667, 0.1667, 0.2459], ["H", 0.3333, 0.5, 0.2459], ["H", 0.5, 0.8333, 0.2459], ["H", 0.6667, 0.6667, 0.2459], ["H", 0.6667, 0.1667, 0.2459], ["H", 0.8333, 0.5, 0.2459], ["H", 0.0, 0.8333, 0.2459], ["H", 1.0, 0.3333, 0.2459], ["O", 0.4725, 0.4688, 0.6085], ["O", 0.4545, 0.2515, 0.7041], ["O", 0.5924, 0.4055, 0.9107], ["O", 0.6401, 0.043, 0.8768], ["O", 0.6655, 0.1766, 0.6977], ["Si", 0.9765, 0.3342, 0.8516], ["O", 0.8866, 0.5228, 0.9196], ["Si", 0.9618, 0.7778, 0.8779], ["O", 0.3422, 0.2953, 0.6587], ["O", 0.211, 0.3762, 0.9647], ["O", 0.409, 0.4241, 0.7356], ["O", 0.3088, 0.1979, 0.9604], ["Nb", 0.0848, 0.9771, 0.8193], ["Si", 0.4956, 0.837, 0.9532], ["O", 0.9279, 0.3729, 0.8233], ["O", 0.7799, 0.7021, 0.6096], ["O", 0.7829, 0.4798, 0.8], ["Nb", 0.6917, 0.9008, 0.7369], ["O", 0.082, 0.7331, 0.8751], ["O", 0.0376, 0.8997, 0.7054], ["O", 0.354, 0.7014, 0.9644], ["O", 0.4282, 0.1359, 0.8566], ["Si", 0.7491, 0.6874, 0.6421], ["O", 0.029, 0.1781, 0.6605], ["O", 0.5262, 0.9221, 0.7397], ["O", 0.2634, 0.1897, 0.8264], ["O", 0.3037, 0.7232, 0.7082], ["O", 0.3416, 0.8311, 0.8694], ["O", 0.1123, 0.0063, 0.6606], ["O", 0.7594, 0.8932, 0.8698], ["Si", 0.4436, 0.8719, 0.7111], ["Si", 0.7871, 0.0463, 0.8803], ["Nb", 0.0571, 0.7876, 0.6783], ["O", 0.2978, 0.4795, 0.6923], ["Nb", 0.5425, 0.0583, 0.8463], ["O", 0.2164, 0.8215, 0.6594], ["O", 0.6972, 0.7959, 0.6527], ["Nb", 0.0176, 0.0545, 0.6914], ["O", 0.7895, 0.9823, 0.7648], ["O", 0.802, 0.6577, 0.8747], ["Si", 0.9914, 0.4712, 0.9085], ["O", 0.5944, 0.5224, 0.7797], ["Nb", 0.5035, 0.3608, 0.6326], ["O", 0.6323, 0.827, 0.9618], ["Si", 0.4667, 0.4267, 0.8985], ["O", 0.2757, 0.6673, 0.8219], ["Nb", 0.1901, 0.7574, 0.8407], ["O", 0.1581, 0.1961, 0.7124], ["O", 0.6847, 0.0318, 0.6543], ["O", 0.9691, 0.3366, 0.9249], ["Nb", 0.0358, 0.8349, 0.9439], ["O", 0.1702, 0.8237, 0.6076], ["Si", 0.5061, 0.151, 0.6929], ["O", 0.8864, 0.1494, 0.9635], ["Si", 0.9339, 0.4981, 0.8051], ["O", 0.2984, 0.6626, 0.607], ["O", 0.6645, 0.1909, 0.827], ["Si", 0.6902, 0.1738, 0.6643], ["O", 0.4057, 0.3509, 0.8693], ["O", 0.7092, 0.3468, 0.9625], ["O", 0.0615, 0.4294, 0.7281], ["O", 0.0366, 0.6321, 0.696], ["Nb", 0.6588, 0.6993, 0.8622], ["O", 0.3217, 0.1853, 0.6111], ["O", 0.8973, 0.1712, 0.8602], ["O", 0.2379, 0.9236, 0.8252], ["Si", 0.9472, 0.1846, 0.9333], ["Nb", 0.339, 0.3424, 0.7033], ["O", 0.8383, 0.0714, 0.9113], ["Nb", 0.4588, 0.5657, 0.767], ["O", 0.4985, 0.7132, 0.7915], ["O", 0.8285, 0.3064, 0.654], ["O", 0.9763, 0.4327, 0.8757], ["O", 0.0254, 0.9654, 0.9641], ["O", 0.5402, 0.18, 0.6589], ["Nb", 0.3172, 0.8152, 0.6264], ["O", 0.0238, 0.8733, 0.7911], ["O", 0.2781, 0.559, 0.7581], ["Si", 0.2414, 0.2798, 0.9444], ["O", 0.4587, 0.8288, 0.9201], ["Nb", 0.9879, 0.3383, 0.6322], ["O", 0.5095, 0.9837, 0.9634], ["O", 0.8945, 0.7253, 0.6576], ["O", 0.3378, 0.419, 0.7949], ["O", 0.3443, 0.3777, 0.9201], ["O", 0.4503, 0.7896, 0.6494], ["Si", 0.4108, 0.2605, 0.8439], ["Nb", 0.7122, 0.4845, 0.9415], ["O", 0.2183, 0.8932, 0.921], ["O", 0.0795, 0.3226, 0.778], ["O", 0.6864, 0.6308, 0.8279], ["O", 0.0325, 0.0264, 0.6091], ["O", 0.6183, 0.3241, 0.61], ["Nb", 0.2833, 0.7857, 0.9062], ["O", 0.638, 0.5268, 0.6515], ["Nb", 0.1649, 0.2971, 0.8097], ["O", 0.0251, 0.1064, 0.8091], ["O", 0.4965, 0.9134, 0.8198], ["O", 0.1287, 0.7719, 0.9662], ["O", 0.5985, 0.7065, 0.7414], ["O", 0.997, 0.8883, 0.8526], ["Si", 0.6521, 0.4983, 0.8084], ["O", 0.9698, 0.8422, 0.908], ["O", 0.535, 0.3587, 0.8235], ["O", 0.0999, 0.4738, 0.663], ["Si", 0.6029, 0.8654, 0.6618], ["O", 0.0036, 0.4749, 0.6092], ["O", 0.844, 0.9889, 0.7067], ["Si", 0.4465, 0.7498, 0.8193], ["O", 0.5406, 0.5935, 0.8911], ["O", 0.8647, 0.1885, 0.6097], ["Nb", 0.1591, 0.5417, 0.6979], ["O", 0.1351, 0.3687, 0.8423], ["O", 0.1448, 0.3117, 0.6136], ["Nb", 0.1575, 0.1504, 0.6336], ["O", 0.5706, 0.8608, 0.6947], ["O", 0.1557, 0.5959, 0.9118], ["O", 0.4034, 0.987, 0.7], ["O", 0.4616, 0.9704, 0.609], ["O", 0.5076, 0.7076, 0.8449], ["O", 0.8546, 0.6749, 0.9595], ["O", 0.0916, 0.1806, 0.9291], ["Si", 0.1104, 0.4607, 0.7609], ["O", 0.0211, 0.6407, 0.8228], ["O", 0.5821, 0.5034, 0.963], ["O", 0.0166, 0.5161, 0.7763]]}, "structure_after_r2scan": {"lattice_angstrom": [[9.567, 5.524, 0.0], [-9.567, 5.524, 0.0], [0.0, 0.0, 48.989]], "sites_fractional": [["Ga", 0.9994, 0.5011, 0.5723], ["Ga", 0.163, 0.8326, 0.5718], ["Ga", 0.0011, 0.0007, 0.5727], ["Ga", 0.1629, 0.3313, 0.5746], ["Ga", 0.3254, 0.6631, 0.571], ["Ga", 0.3307, 0.1675, 0.5728], ["Ga", 0.4929, 0.4962, 0.5715], ["Ga", 0.6635, 0.8314, 0.5667], ["Ga", 0.4958, 0.0015, 0.5725], ["Ga", 0.6605, 0.3328, 0.5739], ["Ga", 0.8265, 0.6701, 0.5754], ["Ga", 0.8341, 0.1701, 0.5737], ["N", 0.1612, 0.6658, 0.5581], ["N", 0.3305, 0.0022, 0.5591], ["N", 0.165, 0.1686, 0.5594], ["N", 0.3269, 0.4969, 0.5597], ["N", 0.497, 0.8331, 0.5593], ["N", 0.4966, 0.3322, 0.5588], ["N", 0.6604, 0.6633, 0.5589], ["N", 0.8318, 0.0003, 0.5605], ["N", 0.6657, 0.1676, 0.5608], ["N", 0.8295, 0.5028, 0.5619], ["N", 0.9936, 0.8311, 0.5602], ["N", 0.9998, 0.334, 0.5593], ["Ga", 0.1653, 0.6664, 0.5192], ["Ga", 0.3327, 0.0008, 0.5197], ["Ga", 0.1674, 0.168, 0.5199], ["Ga", 0.3316, 0.4986, 0.5198], ["Ga", 0.4983, 0.8335, 0.5191], ["Ga", 0.4995, 0.3324, 0.5196], ["Ga", 0.6662, 0.6646, 0.519], ["Ga", 0.8351, 0.002, 0.5195], ["Ga", 0.6669, 0.1673, 0.5204], ["Ga", 0.8328, 0.5006, 0.5209], ["Ga", 0.999, 0.8326, 0.5202], ["Ga", 0.0011, 0.3339, 0.52], ["N", 0.0, 0.5, 0.5066], ["N", 0.1667, 0.8333, 0.5066], ["N", 0.0, 0.0, 0.5066], ["N", 0.1667, 0.3333, 0.5066], ["N", 0.3333, 0.6667, 0.5066], ["N", 0.3333, 0.1667, 0.5066], ["N", 0.5, 0.5, 0.5066], ["N", 0.6667, 0.8333, 0.5066], ["N", 0.5, 0.0, 0.5066], ["N", 0.6667, 0.3333, 0.5066], ["N", 0.8333, 0.6667, 0.5066], ["N", 0.8333, 0.1667, 0.5066], ["Ga", 0.0, 0.5, 0.4667], ["Ga", 0.1667, 0.8333, 0.4667], ["Ga", 0.0, 0.0, 0.4667], ["Ga", 0.1667, 0.3333, 0.4667], ["Ga", 0.3333, 0.6667, 0.4667], ["Ga", 0.3333, 0.1667, 0.4667], ["Ga", 0.5, 0.5, 0.4667], ["Ga", 0.6667, 0.8333, 0.4667], ["Ga", 0.5, 0.0, 0.4667], ["Ga", 0.6667, 0.3333, 0.4667], ["Ga", 0.8333, 0.6667, 0.4667], ["Ga", 0.8333, 0.1667, 0.4667], ["N", 0.1667, 0.6667, 0.4536], ["N", 0.3333, 1.0, 0.4536], ["N", 0.1667, 0.1667, 0.4536], ["N", 0.3333, 0.5, 0.4536], ["N", 0.5, 0.8333, 0.4536], ["N", 0.5, 0.3333, 0.4536], ["N", 0.6667, 0.6667, 0.4536], ["N", 0.8333, 1.0, 0.4536], ["N", 0.6667, 0.1667, 0.4536], ["N", 0.8333, 0.5, 0.4536], ["N", 0.0, 0.8333, 0.4536], ["N", 1.0, 0.3333, 0.4536], ["Ga", 0.1667, 0.6667, 0.4137], ["Ga", 0.3333, 1.0, 0.4137], ["Ga", 0.1667, 0.1667, 0.4137], ["Ga", 0.3333, 0.5, 0.4137], ["Ga", 0.5, 0.8333, 0.4137], ["Ga", 0.5, 0.3333, 0.4137], ["Ga", 0.6667, 0.6667, 0.4137], ["Ga", 0.8333, 1.0, 0.4137], ["Ga", 0.6667, 0.1667, 0.4137], ["Ga", 0.8333, 0.5, 0.4137], ["Ga", 0.0, 0.8333, 0.4137], ["Ga", 1.0, 0.3333, 0.4137], ["N", 0.0, 0.5, 0.4006], ["N", 0.1667, 0.8333, 0.4006], ["N", 0.0, 0.0, 0.4006], ["N", 0.1667, 0.3333, 0.4006], ["N", 0.3333, 0.6667, 0.4006], ["N", 0.3333, 0.1667, 0.4006], ["N", 0.5, 0.5, 0.4006], ["N", 0.6667, 0.8333, 0.4006], ["N", 0.5, 0.0, 0.4006], ["N", 0.6667, 0.3333, 0.4006], ["N", 0.8333, 0.6667, 0.4006], ["N", 0.8333, 0.1667, 0.4006], ["Ga", 0.0, 0.5, 0.3607], ["Ga", 0.1667, 0.8333, 0.3607], ["Ga", 0.0, 0.0, 0.3607], ["Ga", 0.1667, 0.3333, 0.3607], ["Ga", 0.3333, 0.6667, 0.3607], ["Ga", 0.3333, 0.1667, 0.3607], ["Ga", 0.5, 0.5, 0.3607], ["Ga", 0.6667, 0.8333, 0.3607], ["Ga", 0.5, 0.0, 0.3607], ["Ga", 0.6667, 0.3333, 0.3607], ["Ga", 0.8333, 0.6667, 0.3607], ["Ga", 0.8333, 0.1667, 0.3607], ["N", 0.1667, 0.6667, 0.3476], ["N", 0.3333, 1.0, 0.3476], ["N", 0.1667, 0.1667, 0.3476], ["N", 0.3333, 0.5, 0.3476], ["N", 0.5, 0.8333, 0.3476], ["N", 0.5, 0.3333, 0.3476], ["N", 0.6667, 0.6667, 0.3476], ["N", 0.8333, 1.0, 0.3476], ["N", 0.6667, 0.1667, 0.3476], ["N", 0.8333, 0.5, 0.3476], ["N", 0.0, 0.8333, 0.3476], ["N", 1.0, 0.3333, 0.3476], ["H", 0.3333, 1.0, 0.3268], ["H", 0.1667, 0.1667, 0.3268], ["H", 0.3333, 0.5, 0.3268], ["H", 0.5, 0.8333, 0.3268], ["H", 0.6667, 0.6667, 0.3268], ["H", 0.6667, 0.1667, 0.3268], ["H", 0.8333, 0.5, 0.3268], ["H", 0.0, 0.8333, 0.3268], ["H", 1.0, 0.3333, 0.3268], ["Ga", 0.0041, 0.5021, 0.0064], ["Ga", 0.1709, 0.8306, 0.0024], ["Ga", 0.0032, 0.999, 0.0011], ["Ga", 0.177, 0.3393, 0.9997], ["Ga", 0.3399, 0.6668, 0.0009], ["Ga", 0.3315, 0.169, 0.9968], ["Ga", 0.51, 0.501, 0.9975], ["Ga", 0.664, 0.8338, 0.998], ["Ga", 0.5021, 0.9987, 0.9997], ["Ga", 0.6694, 0.3292, 0.0003], ["Ga", 0.8379, 0.6706, 0.9999], ["Ga", 0.841, 0.1649, 0.998], ["N", 0.1721, 0.6646, 0.0149], ["N", 0.3356, 0.0045, 0.0119], ["N", 0.1675, 0.1678, 0.013], ["N", 0.3457, 0.5031, 0.0133], ["N", 0.5032, 0.8354, 0.0147], ["N", 0.5024, 0.3304, 0.0119], ["N", 0.6717, 0.6702, 0.012], ["N", 0.8344, 0.9966, 0.0124], ["N", 0.6741, 0.1657, 0.0121], ["N", 0.8353, 0.5014, 0.0131], ["N", 0.0028, 0.8316, 0.0144], ["N", 0.0058, 0.3351, 0.0127], ["Ga", 0.169, 0.6676, 0.0543], ["Ga", 0.3346, 0.0022, 0.0522], ["Ga", 0.1673, 0.1667, 0.0526], ["Ga", 0.336, 0.5009, 0.0526], ["Ga", 0.5011, 0.8339, 0.0532], ["Ga", 0.4992, 0.3329, 0.052], ["Ga", 0.6665, 0.6676, 0.052], ["Ga", 0.8324, 0.9985, 0.0522], ["Ga", 0.6677, 0.1658, 0.0523], ["Ga", 0.8321, 0.5006, 0.0535], ["Ga", 0.9996, 0.833, 0.0535], ["Ga", 0.0008, 0.3315, 0.0531], ["N", 0.0, 0.5, 0.0661], ["N", 0.1667, 0.8333, 0.0661], ["N", 0.0, 0.0, 0.0661], ["N", 0.1667, 0.3333, 0.0661], ["N", 0.3333, 0.6667, 0.0661], ["N", 0.3333, 0.1667, 0.0661], ["N", 0.5, 0.5, 0.0661], ["N", 0.6667, 0.8333, 0.0661], ["N", 0.5, 0.0, 0.0661], ["N", 0.6667, 0.3333, 0.0661], ["N", 0.8333, 0.6667, 0.0661], ["N", 0.8333, 0.1667, 0.0661], ["Ga", 0.0, 0.5, 0.106], ["Ga", 0.1667, 0.8333, 0.106], ["Ga", 0.0, 0.0, 0.106], ["Ga", 0.1667, 0.3333, 0.106], ["Ga", 0.3333, 0.6667, 0.106], ["Ga", 0.3333, 0.1667, 0.106], ["Ga", 0.5, 0.5, 0.106], ["Ga", 0.6667, 0.8333, 0.106], ["Ga", 0.5, 0.0, 0.106], ["Ga", 0.6667, 0.3333, 0.106], ["Ga", 0.8333, 0.6667, 0.106], ["Ga", 0.8333, 0.1667, 0.106], ["N", 0.1667, 0.6667, 0.1191], ["N", 0.3333, 1.0, 0.1191], ["N", 0.1667, 0.1667, 0.1191], ["N", 0.3333, 0.5, 0.1191], ["N", 0.5, 0.8333, 0.1191], ["N", 0.5, 0.3333, 0.1191], ["N", 0.6667, 0.6667, 0.1191], ["N", 0.8333, 1.0, 0.1191], ["N", 0.6667, 0.1667, 0.1191], ["N", 0.8333, 0.5, 0.1191], ["N", 0.0, 0.8333, 0.1191], ["N", 1.0, 0.3333, 0.1191], ["Ga", 0.1667, 0.6667, 0.159], ["Ga", 0.3333, 1.0, 0.159], ["Ga", 0.1667, 0.1667, 0.159], ["Ga", 0.3333, 0.5, 0.159], ["Ga", 0.5, 0.8333, 0.159], ["Ga", 0.5, 0.3333, 0.159], ["Ga", 0.6667, 0.6667, 0.159], ["Ga", 0.8333, 1.0, 0.159], ["Ga", 0.6667, 0.1667, 0.159], ["Ga", 0.8333, 0.5, 0.159], ["Ga", 0.0, 0.8333, 0.159], ["Ga", 1.0, 0.3333, 0.159], ["N", 0.0, 0.5, 0.1721], ["N", 0.1667, 0.8333, 0.1721], ["N", 0.0, 0.0, 0.1721], ["N", 0.1667, 0.3333, 0.1721], ["N", 0.3333, 0.6667, 0.1721], ["N", 0.3333, 0.1667, 0.1721], ["N", 0.5, 0.5, 0.1721], ["N", 0.6667, 0.8333, 0.1721], ["N", 0.5, 0.0, 0.1721], ["N", 0.6667, 0.3333, 0.1721], ["N", 0.8333, 0.6667, 0.1721], ["N", 0.8333, 0.1667, 0.1721], ["Ga", 0.0, 0.5, 0.2121], ["Ga", 0.1667, 0.8333, 0.2121], ["Ga", 0.0, 0.0, 0.2121], ["Ga", 0.1667, 0.3333, 0.2121], ["Ga", 0.3333, 0.6667, 0.2121], ["Ga", 0.3333, 0.1667, 0.2121], ["Ga", 0.5, 0.5, 0.2121], ["Ga", 0.6667, 0.8333, 0.2121], ["Ga", 0.5, 0.0, 0.2121], ["Ga", 0.6667, 0.3333, 0.2121], ["Ga", 0.8333, 0.6667, 0.2121], ["Ga", 0.8333, 0.1667, 0.2121], ["N", 0.1667, 0.6667, 0.2251], ["N", 0.3333, 1.0, 0.2251], ["N", 0.1667, 0.1667, 0.2251], ["N", 0.3333, 0.5, 0.2251], ["N", 0.5, 0.8333, 0.2251], ["N", 0.5, 0.3333, 0.2251], ["N", 0.6667, 0.6667, 0.2251], ["N", 0.8333, 1.0, 0.2251], ["N", 0.6667, 0.1667, 0.2251], ["N", 0.8333, 0.5, 0.2251], ["N", 0.0, 0.8333, 0.2251], ["N", 1.0, 0.3333, 0.2251], ["H", 0.3333, 1.0, 0.2459], ["H", 0.1667, 0.1667, 0.2459], ["H", 0.3333, 0.5, 0.2459], ["H", 0.5, 0.8333, 0.2459], ["H", 0.6667, 0.6667, 0.2459], ["H", 0.6667, 0.1667, 0.2459], ["H", 0.8333, 0.5, 0.2459], ["H", 0.0, 0.8333, 0.2459], ["H", 1.0, 0.3333, 0.2459], ["O", 0.4735, 0.4742, 0.6086], ["O", 0.4731, 0.2657, 0.705], ["O", 0.6035, 0.4051, 0.9105], ["O", 0.6276, 0.025, 0.882], ["O", 0.6803, 0.1855, 0.6987], ["Si", 0.9536, 0.3192, 0.8507], ["O", 0.8894, 0.5189, 0.9203], ["Si", 0.9744, 0.8064, 0.8784], ["O", 0.3459, 0.2912, 0.6578], ["O", 0.2308, 0.3758, 0.9645], ["O", 0.3929, 0.4102, 0.7401], ["O", 0.3129, 0.1886, 0.96], ["Nb", 0.0327, 0.9683, 0.8234], ["Si", 0.4845, 0.8301, 0.9526], ["O", 0.91, 0.3449, 0.8203], ["O", 0.7835, 0.7045, 0.6099], ["O", 0.7809, 0.4759, 0.8011], ["Nb", 0.6966, 0.8904, 0.7362], ["O", 0.0918, 0.7602, 0.872], ["O", 0.0514, 0.8993, 0.7053], ["O", 0.3501, 0.6914, 0.9647], ["O", 0.3948, 0.0965, 0.8507], ["Si", 0.7565, 0.6906, 0.6423], ["O", 0.0379, 0.1784, 0.6609], ["O", 0.5379, 0.9229, 0.7403], ["O", 0.249, 0.1959, 0.8276], ["O", 0.315, 0.7303, 0.7088], ["O", 0.344, 0.8442, 0.8654], ["O", 0.1193, 0.0054, 0.6602], ["O", 0.757, 0.8861, 0.8726], ["Si", 0.4553, 0.8796, 0.7116], ["Si", 0.7803, 0.0357, 0.8826], ["Nb", 0.0669, 0.7881, 0.6778], ["O", 0.3171, 0.4872, 0.694], ["Nb", 0.5543, 0.07, 0.8511], ["O", 0.2324, 0.8277, 0.6602], ["O", 0.7098, 0.8023, 0.6536], ["Nb", 0.0261, 0.0528, 0.6912], ["O", 0.7967, 0.9617, 0.7643], ["O", 0.8241, 0.6868, 0.8682], ["Si", 0.9889, 0.4679, 0.9063], ["O", 0.5902, 0.5181, 0.7801], ["Nb", 0.5058, 0.3668, 0.6325], ["O", 0.6265, 0.8281, 0.9613], ["Si", 0.4751, 0.4155, 0.8967], ["O", 0.3144, 0.7384, 0.8164], ["Nb", 0.1881, 0.7743, 0.8362], ["O", 0.1665, 0.1935, 0.7125], ["O", 0.6989, 0.0395, 0.6552], ["O", 0.9858, 0.3416, 0.923], ["Nb", 0.0366, 0.8314, 0.9451], ["O", 0.178, 0.8278, 0.6082], ["Si", 0.5218, 0.1618, 0.6939], ["O", 0.8995, 0.1639, 0.9637], ["Si", 0.9279, 0.4815, 0.8045], ["O", 0.3043, 0.6649, 0.6075], ["O", 0.6818, 0.2405, 0.847], ["Si", 0.7037, 0.1812, 0.6653], ["O", 0.425, 0.3322, 0.8681], ["O", 0.7119, 0.3439, 0.9631], ["O", 0.0761, 0.4356, 0.7274], ["O", 0.0482, 0.6333, 0.6953], ["Nb", 0.6566, 0.6936, 0.8603], ["O", 0.3263, 0.1877, 0.6107], ["O", 0.8806, 0.1579, 0.8607], ["O", 0.1726, 0.9067, 0.8166], ["Si", 0.9565, 0.1891, 0.9331], ["Nb", 0.3489, 0.346, 0.7065], ["O", 0.8426, 0.0717, 0.9127], ["Nb", 0.4614, 0.5765, 0.7696], ["O", 0.5224, 0.7411, 0.7901], ["O", 0.8436, 0.3137, 0.6554], ["O", 0.9538, 0.4214, 0.8743], ["O", 0.0237, 0.9624, 0.9647], ["O", 0.5537, 0.1859, 0.66], ["Nb", 0.3269, 0.8201, 0.6265], ["O", 0.8781, 0.8211, 0.8146], ["O", 0.2837, 0.5724, 0.7598], ["Si", 0.2509, 0.2745, 0.9436], ["O", 0.4418, 0.8197, 0.9197], ["Nb", 0.9977, 0.3444, 0.6321], ["O", 0.4964, 0.9753, 0.9632], ["O", 0.9011, 0.7246, 0.6578], ["O", 0.3419, 0.4463, 0.7994], ["O", 0.3512, 0.3643, 0.9182], ["O", 0.4646, 0.7968, 0.6485], ["Si", 0.4004, 0.2397, 0.8411], ["Nb", 0.7169, 0.4821, 0.9421], ["O", 0.2139, 0.8894, 0.92], ["O", 0.0925, 0.3252, 0.7766], ["O", 0.6332, 0.5675, 0.832], ["O", 0.0356, 0.0272, 0.6093], ["O", 0.6214, 0.3282, 0.6104], ["Nb", 0.2786, 0.7898, 0.902], ["O", 0.6409, 0.5312, 0.6518], ["Nb", 0.1667, 0.3033, 0.8111], ["O", 0.0167, 0.1127, 0.8066], ["O", 0.559, 0.9662, 0.8198], ["O", 0.1377, 0.7765, 0.9667], ["O", 0.5941, 0.6952, 0.7403], ["O", 0.0312, 0.9548, 0.862], ["Si", 0.6342, 0.4694, 0.8078], ["O", 0.9566, 0.8254, 0.9104], ["O", 0.5152, 0.3137, 0.817], ["O", 0.1178, 0.4769, 0.6627], ["Si", 0.6152, 0.8724, 0.6618], ["O", 0.0094, 0.4813, 0.6097], ["O", 0.8523, 0.9808, 0.7066], ["Si", 0.4829, 0.7974, 0.8173], ["O", 0.5406, 0.5815, 0.8885], ["O", 0.8692, 0.1941, 0.6101], ["Nb", 0.1751, 0.5481, 0.6975], ["O", 0.1188, 0.3646, 0.8429], ["O", 0.1499, 0.3143, 0.6135], ["Nb", 0.1634, 0.1508, 0.6338], ["O", 0.579, 0.8664, 0.6945], ["O", 0.1513, 0.5995, 0.9066], ["O", 0.418, 0.9987, 0.7018], ["O", 0.4698, 0.9767, 0.6093], ["O", 0.5252, 0.7349, 0.8428], ["O", 0.8586, 0.6697, 0.9609], ["O", 0.0974, 0.1784, 0.9296], ["Si", 0.1165, 0.4626, 0.7607], ["O", 0.0308, 0.6147, 0.8236], ["O", 0.5845, 0.5009, 0.9629], ["O", 0.0106, 0.5061, 0.7754]]}, "definitions": "The barrier for holes is the channel's valence edge less the insulator's, and that for electrons is the insulator's conduction edge less the channel's. By our own rule, the glass's valence edge passes over one filled level for every 20 anions, which in oxides usually puts it 0.2 to 0.7 eV under the highest, and with nitrogen can put it further. Its conduction edge passes over up to as many empty levels that are spread over fewer than ten atoms.", "run_times": ["r²SCAN and HSE06 on the channel's crystal (4 atoms): 11 s on 16 vCPUs (Intel Xeon).", "melt, quench and vibrations of the glass with PET-MAD, 6 runs (104 atoms): 958 to 1,610 s each on 4 vCPUs (AMD EPYC, Intel Xeon).", "r²SCAN relaxation of the glass in the DFT code, 6 runs (104 atoms): 196 to 941 s each on 16 vCPUs (AMD EPYC, Intel Xeon).", "levels of the glass in the DFT code, once with HSE06 and twice with dielectric-dependent PBE0, 6 runs (104 atoms): 243 to 630 s each on 16 vCPUs (AMD EPYC, Intel Xeon).", "melt and quench of the insulator on the channel with PET-MAD, 10 runs (294 atoms): 771 to 1,895 s each on 16 vCPUs (AMD EPYC, Intel Xeon).", "r²SCAN relaxation of the stack in the DFT code, 10 runs (384 atoms): 396 to 852 s each on 16 vCPUs (AMD EPYC, Intel Xeon)."]}